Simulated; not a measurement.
{"formula": "CaRhAlSi2", "space_group": "I-4m2", "property": "Bader charges", "method": {"name": "r²SCAN, with Bader's analysis of the density", "program": "our DFT code", "known_error": "In our tests on over 100 crystals, our DFT code's and VASP's mean charges of an element differed by 0.01 e in the median, and by about 0.3 e at most, in perchlorates, where our DFT code's match a calculation with all the electrons."}, "notes": ["A Bader charge is not an oxidation state: in a salt it's usually smaller, and in an alloy it also counts how the atoms share the space.", "Our own script averages the atoms' charges, and gives any maximum of the density on a bond between two like atoms of a non-metal or metalloid to those atoms.", "Electrons between the atoms, as in an electride, count as an atom's unless the density has a maximum there."], "structure": {"cell": {"a": 3.992, "c": 10.631}, "sites": [["Ca", "2a", 0, 0, 0], ["Rh", "2c", 0, 0.5, 0.25], ["Al", "2d", 0, 0.5, 0.75], ["Si", "4e", 0, 0, 0.3872]], "relaxed_in": "r²SCAN", "starting_structure": "a calculated one from the Alexandria database"}, "values": {"mean_charges_e": {"Ca": 1.36, "Rh": -1.2, "Al": 1.97, "Si": -1.06}, "mean_basin_volumes_Å3": {"Ca": 12.8, "Rh": 21.8, "Al": 6.5, "Si": 21.8}}, "ground_state": {"method": "r²SCAN", "program": "our DFT code", "energy_above_hull_meV_per_atom": 0, "magnetic_order": "none"}, "run_times": {"this_property": ["Our DFT code, r²SCAN single point with Bader charges (5 atoms, 972 k-points): 16 s on 4 vCPUs (AMD EPYC)."]}}